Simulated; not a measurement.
{"formula": "LaIn2AlSe6", "space_group": "C2/c", "property": "electric field gradients and quadrupole couplings", "method": {"name": "r²SCAN+rVV10", "program": "dft", "known_error": "In our tests on 74 crystals, 83 quadrupole couplings of various elements lay typically 10% from the measured ones, and within 25% four times in five, though small ones can be far off."}, "notes": ["The gradients are for atoms at rest. Vzz is the tensor's principal value of largest size. A coupling is the size of eQVzz/h, for the isotope's tabulated quadrupole moment Q (Stone, IAEA, INDC(NDS)-0833, 2021). A site's number counts its element's sites in the structure's order.", "Spin–orbit coupling is left out, which can move the gradients at and beside In. In our tests it moved some heavy elements' by next to nothing, and Bi's in Bi₂Se₃ by over half.", "The remaining notes are on the crystal's structure and ground state.", "The gap in r²SCAN+rVV10 is typically 20 to 30% too narrow, by our tests."], "caution": "Some of these results are doubtful; see the notes after them.", "structure": {"cell": {"a": 13.681, "b": 11.774, "c": 7.642, "beta": 113.08}, "sites": [["La", "4e", 0, 0.1601, 0.25], ["In", "8f", 0.1767, 0.4403, 0.1927], ["Al", "4e", 0, 0.8214, 0.25], ["Se", "8f", 0.1117, 0.0554, 0.6519], ["Se", "8f", 0.132, 0.2425, 0.0378], ["Se", "8f", 0.1358, 0.3825, 0.4835]], "relaxed_in": "r²SCAN+rVV10", "starting_structure": "a calculated one from the Alexandria database"}, "values": {"sites": {"La": {"Vzz_1e21_V_per_m2": -13.3, "asymmetry": 0.57, "isotope": "139La", "quadrupole_coupling_size_MHz": 66.4, "highest_NQR_line_MHz": 13.7}, "In": {"Vzz_1e21_V_per_m2": -8.95, "asymmetry": 0.5, "isotope": "115In", "quadrupole_coupling_size_MHz": 167, "highest_NQR_line_MHz": 27.3}, "Al": {"Vzz_1e21_V_per_m2": -1.97, "asymmetry": 0.55, "Vzz_axis": "at 20° to its shortest bond (to Se)", "isotope": "27Al", "quadrupole_coupling_size_MHz": 7.0, "highest_NQR_line_MHz": 2.0}, "Se1": {"Vzz_1e21_V_per_m2": 15.9, "asymmetry": 0.21}, "Se2": {"Vzz_1e21_V_per_m2": 18.6, "asymmetry": 0.9}, "Se3": {"Vzz_1e21_V_per_m2": -30.5, "asymmetry": 0.35}}}, "ground_state": {"method": "r²SCAN+rVV10", "program": "dft", "energy_above_hull_meV_per_atom": 103, "magnetic_order": "none"}, "notes_on_the_results": {"notes": ["By Löwdin's projections, Al's p orbital along the axis of Vzz holds 0.60 electrons, and the two across it 0.54 each on average. These counts move charge from anions to cations, so they compare only between sites with like neighbours, and to about 0.03 electron. In our tests an imbalance of under 0.2 electron followed the gradient poorly.", "Where the asymmetry is near 1, Vzz's sign and axis say little."]}, "run_times": {"this_property": ["r²SCAN+rVV10 single point with electric field gradients (20 atoms, 75 k-points): 33 s on 16 vCPUs (Intel Xeon).", "r²SCAN+rVV10 single point (20 atoms, 75 k-points): 47 s on 16 vCPUs (Intel Xeon).", "Together these used 21 vCPU-minutes."]}}